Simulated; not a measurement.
{"film": "amorphous InGaZnO₄ (cooled at 270 K/ps)", "defect": "an added water molecule", "series": "Water molecules in amorphous InGaZnO₄ (cooled at 270 K/ps), from site to site", "method": "Plane-wave PAW DFT in our DFT code, at the one k-point (¼, ¼, ¼) and at the film's own fixed lattice. r²SCAN found the structures, with the middle of a smooth cutoff at 330 eV in the searches and then at 540 eV. HSE06, DD-PBE0 and HISS are single points at those structures, at 510 eV. DD-PBE0 has 1/ε∞ = 0.279 of exact exchange, by the film's calculated ε∞, and HISS is a double range-separated hybrid. An even number of electrons was relaxed without spin, and then tested for a lower magnetic state in r²SCAN, but not in the hybrids. \"HSE06, relaxed\" is no single point, but has each structure converged again in HSE06. At each charge DFT relaxed starting structures about the site. Where a first round of those gave a form of the wanted sort, with an even number of electrons, a learned potential proposed more. The lowest form of that sort was taken, which needn't be the lowest in the cell. Where hops were searched, it then settled, step by step, into any lower minimum that it reaches with its charge kept, either over less than 0.2 eV or, if that minimum is no hop away, by a way no higher than its lowest hop. The film wasn't annealed about it. Only the neutral molecule was searched, whole or split into two hydroxyls. For those, each H in turn was also tried on every O within 6 Å of the chosen one, so they needn't be neighbours. The first starts lay within about 3.5 Å of the chosen O, and were followed wherever they relaxed to. No dispersion correction was added, which would lower a molecule's energy in the film. Its turning and rattling are treated as harmonic vibrations, which is crude in a wide void. A formation energy counts from the free molecule at rest. The edges are from a 2×2×2 mesh through Γ. Electrons that spread over more than a quarter of the atoms are the band's, and give no value. Atoms' charges and spins, lengths and harmonic wavenumbers are r²SCAN's, the last with all but the defect's own atoms held. A free energy adds the ideal gases, those atoms' modes and an O₂'s spin states, less the chosen O's three modes for each O of the film that those atoms include or replace, and no other change in the film's vibrations or edges. To see whether the glass itself had relaxed, each of r²SCAN's forms was undone and relaxed, which can miss a gain. A form one hop away wasn't, and may include one. It's the end of a hop that was recorded, and others may end lower. In, Ga and Zn count as bonded to O, F or N within 2.65, 2.35 and 2.5 Å, and to Cl within 0.35 more. Two anions are bonded within 2.1 Å, or 2.3 with Cl. A metal's count of O leaves out an added O₂. Its bond to O is broken or made if it passes that length by 0.15 Å on both sides. Coordinates are in Å from the middle of the defect's anions, or from the O that has most of a lone hole, as are a form's distances to the chosen site and to other forms. The film's change leaves out any atom that is added or taken out, with its bonds.", "film's_making": "The film is modelled by 8 cubic, periodic and stoichiometric cells of 168 atoms, with no surface and no hydrogen of their own. A learned potential cooled each from a melt, at 270 K/ps from 1,900 to 700 K, at no pressure. r²SCAN relaxed the cells to zero pressure, though a cube keeps a shear stress of about 1 GPa, and aged them: it put a vacancy (neutral, and +2) or a proton at each O, or a hydride beside each metal atom, relaxed, undid that and relaxed again, and kept any form that was over 0.04 eV lower with no O–O or metal–metal bond. A wider search can still find lower ones. A sputtered or ALD film isn't made so, and its structure may differ.", "known_errors": "At 30 sites of ten such defects in three compositions, r²SCAN's search was repeated with up to twice the starts and other random shakes. Of their 55 forms, 51 kept their energy within 0.05 eV. The other four differed by 0.3 to 0.5 eV (20 to 35% of r²SCAN's mean gap), two each way, so a search can miss a lower form. In cells four times as large, relaxed again in r²SCAN at the lower cutoff and with no new search, 55 formation energies moved by 0.13 eV, and 39 levels by 0.12 (root mean squares; both about 9% of that gap). Those of charged added O, of two holes and of two trapped electrons moved by up to 0.5. At the same structures, 16 r²SCAN levels differed in VASP by 0.04 eV, and 47 formation energies by 0.08 (root mean squares; 3 and 6% of that gap).", "lab_check": "No energy or level of this defect in an amorphous film was compared with a measurement, so those and their trends with composition are unchecked. In crystals, the enthalpies of making Zn(OH)₂, GaOOH and In(OH)₃ from their metals' oxides and water vapour were compared with measured ones, at 298 K and with r²SCAN's harmonic modes. HSE06's were 20% off (0.14 eV for each H₂O; a root mean square), within our bar of 0.2 eV, DD-PBE0's 19%, HISS's 18% and r²SCAN's 6%. HSE06's changes between metals were off by 97% of the measured changes (0.2 eV), which misses our bar of 50%, mostly as it binds GaOOH's water too weakly. The other hybrids' were about as far off, and r²SCAN's by 25%.", "cell": {"atoms": "In24 Ga24 Zn24 O96", "side_Å": 12.9, "film's_density_g/cm³": 5.75}, "site": "cell 7, site 122, an O that was chosen beside its cell's widest void", "cell's_gap_eV": {"r²SCAN": 1.48, "HSE06": 2.6, "DD-PBE0": 3.58, "HISS": 3.5, "HSE06, relaxed": 2.66}, "charges": [{"charge": "0", "starting_structures": "169", "it_is": "two hydroxyls", "its_anions": [{"atom": "O", "its_metals_(and_how_many_O_each_has)": "Ga at 1.97 Å (5 O), In at 2.31 Å (6 O), In at 2.33 Å (6 O)", "Bader_charge_e": -1.3}, {"atom": "O", "its_metals_(and_how_many_O_each_has)": "Ga at 1.94 Å (5 O), In at 2.22 Å (6 O)", "Bader_charge_e": -1.3}], "hydrogen": [{"nearest_O_Å": 0.971, "next_O_Å": 2.14, "between_those_O_Å": 3.05, "nearest_O's_metals": "Ga at 1.94 Å (5 O), In at 2.22 Å (6 O)", "other_H_Å": 4.084, "Bader_charge_e": 0.6}, {"nearest_O_Å": 0.987, "next_O_Å": 1.76, "between_those_O_Å": 2.7, "nearest_O's_metals": "Ga at 1.97 Å (5 O), In at 2.31 Å (6 O), In at 2.33 Å (6 O)", "other_H_Å": 4.084, "Bader_charge_e": 0.61}], "from_the_chosen_site_Å": 4.45, "film's_change": {"furthest_move": "In by 0.49 Å", "bonds_broken": "1 In–O", "bonds_made": "1 In–O"}, "atoms_within_3.5_Å_xyz": "O 0.07 -1.33 -0.11; O -0.07 1.33 0.11; Ga -1.30 0.00 -0.58; H 0.36 1.71 -0.68; In 1.84 -0.57 1.19; H -0.21 -2.27 0.03; O -0.66 0.18 -2.30; O 0.48 0.09 2.64; O 2.53 -0.62 -0.85; In 0.90 -1.33 -2.26; O -2.79 0.94 -0.07; In 0.63 2.11 2.06; O -2.58 -1.54 -0.77; O 2.49 1.50 1.19; O -2.22 -1.13 2.38", "its_own_atoms'_wavenumbers_cm⁻¹": [3640, 3264, 1045, 1021, 1005, 569, 527, 444, 401, 331, 286, 199], "formation_energy_eV": {"r²SCAN": -1.31, "HSE06": -1.0, "DD-PBE0": -1.04, "HISS": -1.15, "HSE06, relaxed": -0.99}, "to_add_for_a_free_energy_eV": {"against": "0.01 bar of H₂O", "100 °C": 0.85}, "lowest_form_of_the_other_sort": {"it_is": "a whole molecule", "its_anions": [{"atom": "O", "its_metals_(and_how_many_O_each_has)": "Ga at 2.28 Å (5 O), In at 2.61 Å (6 O)", "Bader_charge_e": -1.28}], "hydrogen": [{"nearest_O_Å": 0.986, "next_O_Å": 1.83, "between_those_O_Å": 2.74, "nearest_O's_metals": "Ga at 2.28 Å (5 O), In at 2.61 Å (6 O)", "other_H_Å": 1.572, "Bader_charge_e": 0.62}, {"nearest_O_Å": 0.997, "next_O_Å": 1.71, "between_those_O_Å": 2.68, "nearest_O's_metals": "Ga at 2.28 Å (5 O), In at 2.61 Å (6 O)", "other_H_Å": 1.572, "Bader_charge_e": 0.64}], "from_the_chosen_site_Å": 2.86, "film's_change": {"furthest_move": "In by 0.55 Å", "move_over_0.5_Å": "1 In", "bonds_broken": "1 In–O", "bonds_made": "1 In–O"}, "its_own_atoms'_wavenumbers_cm⁻¹": [3330, 3107, 1676, 912, 832, 746, 293, 293, 217], "formation_energy_eV": {"r²SCAN": -0.83, "HSE06": -0.53, "DD-PBE0": -0.57, "HISS": -0.65, "HSE06, relaxed": -0.53}, "to_add_for_a_free_energy_eV": {"against": "0.01 bar of H₂O", "100 °C": 0.86}}}], "two_hydroxyls_over_the_whole_molecule_eV": {"r²SCAN": -0.48, "HSE06": -0.46, "DD-PBE0": -0.47, "HISS": -0.5, "HSE06, relaxed": -0.46}, "note_on_the_runs": "A run of rough relaxations has up to four, with the time of all and the steps of the longest.", "run_times": ["rough r²SCAN relaxations of a search, in our DFT code, 46 runs (168 to 171 atoms): 108 to 2,255 s each on 4 vCPUs (AMD EPYC, Intel Xeon).", "relaxations with a learned potential, and not DFT (171 atoms): 9 s on one shared H100.", "r²SCAN relaxation and single point, in our DFT code, 2 runs (171 atoms): 165 to 439 s each on 8 vCPUs (AMD EPYC, Intel Xeon).", "single points in HSE06, DD-PBE0, HISS, with the search for lower states, in our DFT code, 2 runs (171 atoms): 42 to 57 s each on one H100.", "HSE06 relaxation and single point, in our DFT code, 2 runs (171 atoms): 31 to 43 s each on one H100.", "r²SCAN force constants by finite differences, in our DFT code, 3 runs (168 to 171 atoms): 447 to 1,366 s each on 8 vCPUs (AMD EPYC, Intel Xeon).", "the molecule H₂O in each method, with its modes, in our DFT code (3 atoms): 603 s on 8 vCPUs (Intel Xeon).", "rough r²SCAN relaxations of a search, in our DFT code (168 atoms): 44 s on 8 vCPUs (AMD EPYC).", "r²SCAN relaxation and single point, in our DFT code (168 atoms): 13 s on one H200.", "single points in HSE06, DD-PBE0, HISS, with the search for lower states, in our DFT code (168 atoms): 37 s on one H200.", "HSE06 relaxation and single point, in our DFT code (168 atoms): 21 s on one H200.", "single points in r²SCAN, HSE06, DD-PBE0, HISS, with the search for lower states, in our DFT code (168 atoms): 123 s on one H200.", "single points in HSE06, with the search for lower states, in our DFT code (168 atoms): 37 s on one H200."]}